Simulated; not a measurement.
{"formula": "SrIr2Al2", "space_group": "P4/nmm", "property": "Bader charges", "method": {"name": "r²SCAN, with Bader's analysis of the density", "program": "our DFT code", "known_error": "In our tests on over 100 crystals, our DFT code's and VASP's mean charges of an element differed by 0.01 e in the median, and by about 0.3 e at most, in perchlorates, where our DFT code's match a calculation with all the electrons."}, "notes": ["Sites are numbered by element in the order of the structure's list, and are given only where an element's atoms differ by 0.05 e or more.", "A Bader charge is not an oxidation state: in a salt it's usually smaller, and in an alloy it also counts how the atoms share the space.", "Our own script averages the atoms' charges, and gives any maximum of the density on a bond between two like atoms of a non-metal or metalloid to those atoms.", "Electrons between the atoms, as in an electride, count as an atom's unless the density has a maximum there.", "The values leave out spin–orbit coupling."], "structure": {"origin_choice": 2, "cell": {"a": 4.306, "c": 10.224}, "sites": [["Sr", "2c", 0.25, 0.25, 0.2412], ["Ir", "2a", 0.75, 0.25, 0], ["Ir", "2c", 0.25, 0.25, 0.6275], ["Al", "2b", 0.75, 0.25, 0.5], ["Al", "2c", 0.25, 0.25, 0.881]], "relaxed_in": "r²SCAN", "starting_structure": "a calculated one from the Open Quantum Materials Database"}, "values": {"mean_charges_e": {"Sr": 1.4, "Ir": -2.6, "Al": 1.9}, "charges_of_unlike_sites_e": {"Ir1": -2.08, "Ir2": -3.12, "Al1": 1.86, "Al2": 1.94}, "mean_basin_volumes_Å3": {"Sr": 17.1, "Ir": 31.9, "Al": 6.9}}, "ground_state": {"method": "r²SCAN", "program": "our DFT code", "energy_above_hull_meV_per_atom": 50, "magnetic_order": "none"}, "run_times": {"this_property": ["Our DFT code, r²SCAN single point with Bader charges (10 atoms, 486 k-points): 31 s on 4 vCPUs (AMD EPYC)."]}}